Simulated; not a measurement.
{"series": "Capture at the levels of Zr_Al–v_Al in wurtzite AlN", "what_changes": "the charge", "about": "These values are gathered from the members' own records, and the series may have further members that aren't given here. A pair of members is compared in the methods that have both. The methods disagree on it if two put it in opposite orders, each by more than any stated margin, and it's otherwise too close to tell if one is within that margin. Signs are counted likewise. A percentage is null where the mean size is within the margin. Agreement between methods doesn't show that they're right.", "quantities": [{"quantity": "the level above the valence band, in eV", "methods_and_checks": ["DFT, in supercells of 120 to 224 sites, with the screened hybrid HSE06, r²SCAN with 1/ε∞ of exact exchange (DD-r²SCAN), the middle-range hybrid HISS and plain r²SCAN. Each has its own band edges and its own curves, along the line between the two charges' minima. A small v is a vacancy. HSE06's levels passed their lab check, missing 55 measured ones, mostly in Si, Ge and GaN, by 0.13 eV on average (10% of the gap), while HISS's and r²SCAN's failed it. HSE06's differences within a host missed by 0.14 eV, nearly their own mean size, its only three in oxides were about 0.4 eV too shallow, and no gate oxide or silicon nitride was checked."], "members": [{"member": "(+2/+1)", "note": "Its own record has further notes. It's outside the gap in r²SCAN.", "HSE06": 0.11, "DD-r²SCAN": 0.65, "HISS": 0.62, "r²SCAN": -0.42}, {"member": "(+1/0)", "note": "Its own record has further notes.", "HSE06": 1.02, "DD-r²SCAN": 1.57, "HISS": 1.5, "r²SCAN": 0.53}, {"member": "(0/-1)", "HSE06": 1.95, "DD-r²SCAN": 2.53, "HISS": 2.49, "r²SCAN": 1.42}, {"member": "(-1/-2)", "note": "Its own record has further notes.", "HSE06": 2.4, "DD-r²SCAN": 2.98, "HISS": 2.93, "r²SCAN": 1.91}], "agreement": {"margin": 0.03, "all methods": {"on_each_member's_sign": {"agree": 3}, "on_each_pair's_order": {"agree": 6, "disagree": 0}}, "DD-r²SCAN against HSE06": {"on_each_member's_sign": {"agree": 4, "disagree": 0}, "on_each_pair's_order": {"agree": 6, "disagree": 0}, "mean_difference": 0.562, "mean_absolute_difference_as_percent_of_the_mean_size": 41.1, "mean_absolute_difference_in_changes_between_members_as_percent_of_their_mean_size": 1.9}, "HISS against HSE06": {"on_each_member's_sign": {"agree": 4, "disagree": 0}, "on_each_pair's_order": {"agree": 6, "disagree": 0}, "mean_difference": 0.515, "mean_absolute_difference_as_percent_of_the_mean_size": 37.6, "mean_absolute_difference_in_changes_between_members_as_percent_of_their_mean_size": 2.6}, "r²SCAN against HSE06": {"on_each_member's_sign": {"agree": 3}, "on_each_pair's_order": {"agree": 6, "disagree": 0}, "mean_difference": -0.51, "mean_absolute_difference_as_percent_of_the_mean_size": 37.2}}}, {"quantity": "the mean of the two charges' relaxation energies, in eV", "methods_and_checks": ["DFT, in supercells of 120 to 224 sites, with the screened hybrid HSE06, r²SCAN with 1/ε∞ of exact exchange (DD-r²SCAN), the middle-range hybrid HISS and plain r²SCAN. Each has its own band edges and its own curves, along the line between the two charges' minima. A small v is a vacancy. These missed their lab check: 20 in HSE06, mostly in GaN, were too large by 0.17 eV on average (53% of their mean), as an offset and not a factor, though changes within a host were good to 28%."], "members": [{"member": "(+2/+1)", "note": "Its own record has further notes."}, {"member": "(+1/0)", "note": "Its own record has further notes.", "HSE06": 0.81, "DD-r²SCAN": 0.93, "HISS": 1.03, "r²SCAN": 0.63}, {"member": "(0/-1)", "HSE06": 0.75, "DD-r²SCAN": 0.85, "HISS": 0.91, "r²SCAN": 0.58}, {"member": "(-1/-2)", "note": "Its own record has further notes.", "HSE06": 0.75, "DD-r²SCAN": 0.85, "HISS": 0.91, "r²SCAN": 0.59}], "agreement": {"margin": 0.03, "all methods": {"on_each_member's_sign": {"agree": 3, "disagree": 0}, "on_each_pair's_order": {"disagree": 0}}, "DD-r²SCAN against HSE06": {"on_each_member's_sign": {"agree": 3, "disagree": 0}, "on_each_pair's_order": {"disagree": 0}, "mean_difference": 0.107, "mean_absolute_difference_as_percent_of_the_mean_size": 13.9, "mean_absolute_difference_in_changes_between_members_as_percent_of_their_mean_size": 33.3}, "HISS against HSE06": {"on_each_member's_sign": {"agree": 3, "disagree": 0}, "on_each_pair's_order": {"disagree": 0}, "mean_difference": 0.18, "mean_absolute_difference_as_percent_of_the_mean_size": 23.4, "mean_absolute_difference_in_changes_between_members_as_percent_of_their_mean_size": 100.0}, "r²SCAN against HSE06": {"on_each_member's_sign": {"agree": 3, "disagree": 0}, "on_each_pair's_order": {"disagree": 0}, "mean_difference": -0.17, "mean_absolute_difference_as_percent_of_the_mean_size": 22.1, "mean_absolute_difference_in_changes_between_members_as_percent_of_their_mean_size": 33.3}}}, {"quantity": "the classical barrier to capturing a hole, in eV, where the level is in the gap and the curves give one under 2.5", "methods_and_checks": ["DFT, in supercells of 120 to 224 sites, with the screened hybrid HSE06, r²SCAN with 1/ε∞ of exact exchange (DD-r²SCAN), the middle-range hybrid HISS and plain r²SCAN. Each has its own band edges and its own curves, along the line between the two charges' minima. A small v is a vacancy. These missed their lab check: half of 16 in HSE06 were 0.12 to 2.3 eV where the measured activation energy is under 0.09, so a high one doesn't show that the real capture is slow."], "members": [{"member": "(+2/+1)", "note": "Its own record has further notes."}, {"member": "(+1/0)", "note": "Its own record has further notes. HISS's rests on an extended curve. In HSE06 the carrier moves to other atoms on the way to the valence band, and the curves follow it.", "HSE06": 0.04, "HISS": 0.09, "r²SCAN": 0.0}, {"member": "(0/-1)", "note": "HSE06's, DD-r²SCAN's, HISS's and r²SCAN's rest on an extended curve."}, {"member": "(-1/-2)", "note": "Its own record has further notes. HSE06's is 1.0 to 2.1, by where the extension begins. DD-r²SCAN's, HISS's and r²SCAN's rest on an extended curve. In HSE06 the range of the hole's barrier includes an extension from a point at which two orbitals seem to mix, which tends to be too high."}]}]}